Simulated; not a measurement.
{"material": "β-Al₀.₅In₀.₂₅Ga₁.₂₅O₃/β-Al₀.₇₅Ga₁.₂₅O₃ on β-Al₀.₇₅Ga₁.₂₅O₃(001)", "family": "junctions of β-Ga₂O₃'s alloys", "design": {"substrate": "beta-Al0.75Ga1.25O3", "face": "001", "first": "beta-Al0.5In0.25Ga1.25O3", "second": "beta-Al0.75Ga1.25O3"}, "junction": "β-Al₀.₅In₀.₂₅Ga₁.₂₅O₃/β-Al₀.₇₅Ga₁.₂₅O₃ on β-Al₀.₇₅Ga₁.₂₅O₃(001)", "structure": "β-gallia", "substrate": "β-Al₀.₇₅Ga₁.₂₅O₃", "face": "(001)", "method": {"program": "dft", "version": "0.2.0 for most permittivities and relaxations of superlattices", "settings": "PAW at 520 eV. Each layer is relaxed in r²SCAN as a strained bulk crystal. Its band edges are those of a dielectric-dependent hybrid, which is PBE0 with its share of exact exchange set once to the inverse of the layer's electronic permittivity in r²SCAN. r²SCAN adds the shifts from a finer k-mesh and from spin–orbit coupling. The potentials at the atoms of an r²SCAN superlattice line up the two layers, whose middles are held while the interfaces relax, and the barriers are the mean of its two interfaces'."}, "check_against_measurements": {"summary": "The barrier for electrons was compared with 10 measured junctions of β-(Al,Ga)₂O₃ on β-Ga₂O₃ (Bhuiyan et al., 2020, 2021 and 2023; Wakabayashi et al., 2018), each a valence offset from photoemission plus measured gaps, with up to 52% Al, which was rounded to eighths. Its mean error was 0.07 eV in a value and 0.12 eV in a change between two junctions, but nine of the ten come from one laboratory and are uncertain by 0.15 to 0.2 eV, and four are on (100), which isn't offered here since its calculated value depends by up to 0.2 eV on where the alloy's cell is cut. The barrier for holes, on which the type of alignment rests, failed its check, and the face's effect, alloys with In or more Al, other substrates and the gaps are unchecked.", "properties": {"barrier for electrons": {"bar": "met", "least_change_taken_as_resolved": "0.2 eV"}}, "failed": {"barrier for holes": "an error in a change of 0.133 eV, against a bar of 0.06 and 0.125 for predicting no change"}}, "warnings": "An alloy is one small ordered cell, the interfaces are undoped, and the atoms don't vibrate. Whether a layer could be grown, or would relax its strain, separate or take another structure, is untested.", "definitions": "The barrier for electrons is the second layer's conduction edge less the first's, and that for holes is the first's valence edge less the second's. Of the four methods, the last is the result, and the only one that the check against measurements speaks of. The substrate only sets the lattice in the plane. Strain is positive under tension, against a lattice that in an alloy is interpolated linearly between calculated ones.", "barriers_from_the_first_layer_into_the_second_eV": {"r²SCAN": {"electrons": 0.446, "holes": 0.06}, "HSE06": {"electrons": 0.46, "holes": 0.076}, "dielectric-dependent hybrid": {"electrons": 0.512, "holes": 0.162}, "that hybrid with spin–orbit coupling": {"electrons": 0.512, "holes": 0.161}}, "calculated_alignment": "straddling (type I)", "layers": [{"material": "β-Al₀.₅In₀.₂₅Ga₁.₂₅O₃", "is_an_ordered_model_of_an_alloy": true, "strains_along_the_cell_vectors_in_the_plane_percent": [-1.93, -2.06], "principal_strains_in_the_plane_percent": [-2.06, -1.93], "strain_along_the_growth_percent": 1.53, "mean_bonds_A": {"In–O": 2.123, "Al–O": 1.94, "Ga–O": 1.981, "Ga–O in tetrahedra": 1.839}, "electronic_permittivity_r2scan": 3.59, "share_of_exact_exchange": 0.278, "orbitals_of_the_edges_r2scan": {"valence": {"O 2p": 0.976, "Ga 4p": 0.007}, "conduction": {"O 2s": 0.296, "O 2p": 0.069, "In 5s": 0.141, "Al 3s": 0.072, "Ga 4s": 0.404, "Ga 4p": 0.013}}, "gap_eV": {"r²SCAN": 3.151, "HSE06": 4.254, "dielectric-dependent hybrid": 5.263, "that hybrid with spin–orbit coupling": 5.264}, "structure_before_relaxing_A": {"symbols": ["O", "O", "O", "O", "O", "O", "O", "O", "O", "O", "O", "O", "In", "Al", "Ga", "Al", "Ga", "Ga", "Ga", "Ga"], "cell": [[12.086, 0.0, 0.0], [0.0, 2.991, 0.0], [-1.362191, 0.0, 5.72497]], "positions": [[1.844349, 0.0, 0.629747], [7.887349, 1.4955, 0.629747], [5.644573, 0.0, 1.471317], [11.687573, 1.4955, 1.471317], [9.399845, 0.0, 2.501812], [3.356845, 1.4955, 2.501812], [1.323965, 0.0, 3.223158], [7.366965, 1.4955, 3.223158], [5.079236, 0.0, 4.253653], [-0.963764, 1.4955, 4.253653], [8.87946, 0.0, 5.095223], [2.83646, 1.4955, 5.095223], [7.549032, 0.0, 1.797641], [1.506032, 1.4955, 1.797641], [3.174777, 0.0, 3.927329], [9.217777, 1.4955, 3.927329], [10.719011, 0.0, 1.173619], [4.676011, 1.4955, 1.173619], [0.004798, 0.0, 4.551351], [6.047798, 1.4955, 4.551351]]}, "structure_after_relaxing_A": {"symbols": ["O", "O", "O", "O", "O", "O", "O", "O", "O", "O", "O", "O", "In", "Al", "Ga", "Al", "Ga", "Ga", "Ga", "Ga"], "cell": [[12.086, 0.0, 0.0], [0.0, 2.991, 0.0], [-1.354026, 0.0, 5.742414]], "positions": [[1.851195, 0.0, 0.693112], [8.022305, 1.4955, 0.508864], [5.475033, 0.0, 1.358879], [11.755918, 1.4955, 1.478019], [9.553272, 0.0, 2.647789], [3.259855, 1.4955, 2.47072], [1.271803, 0.0, 3.166959], [7.47247, 1.4955, 3.404367], [5.040207, 0.0, 4.207705], [-0.922569, 1.4955, 4.333462], [9.030132, 0.0, 5.126944], [2.726092, 1.4955, 5.020083], [7.522173, 0.0, 1.8572], [1.452996, 1.4955, 1.82855], [3.135445, 0.0, 3.852268], [9.348405, 1.4955, 4.020348], [10.743669, 0.0, 1.192936], [4.464026, 1.4955, 1.063135], [0.078912, 0.0, 4.629044], [6.038404, 1.4955, 4.563752]]}}, {"material": "β-Al₀.₇₅Ga₁.₂₅O₃", "is_an_ordered_model_of_an_alloy": true, "strains_along_the_cell_vectors_in_the_plane_percent": [0.0, 0.0], "principal_strains_in_the_plane_percent": [-0.0, 0.0], "strain_along_the_growth_percent": -0.12, "mean_bonds_A": {"Al–O": 1.936, "Ga–O": 1.987, "Ga–O in tetrahedra": 1.843}, "electronic_permittivity_r2scan": 3.45, "share_of_exact_exchange": 0.29, "orbitals_of_the_edges_r2scan": {"valence": {"O 2p": 0.98, "Ga 4p": 0.008}, "conduction": {"O 2s": 0.309, "O 2p": 0.052, "Al 3s": 0.131, "Ga 4s": 0.496, "Ga 4p": 0.011}}, "gap_eV": {"r²SCAN": 3.657, "HSE06": 4.79, "dielectric-dependent hybrid": 5.936, "that hybrid with spin–orbit coupling": 5.937}, "structure_before_relaxing_A": {"symbols": ["O", "O", "O", "O", "O", "O", "O", "O", "O", "O", "O", "O", "Al", "Al", "Al", "Ga", "Ga", "Ga", "Ga", "Ga"], "cell": [[12.086, 0.0, 0.0], [0.0, 2.991, 0.0], [-1.378429, 0.0, 5.569971]], "positions": [[1.842563, 0.0, 0.612697], [7.885563, 1.4955, 0.612697], [5.6404, 0.0, 1.431483], [11.6834, 1.4955, 1.431483], [9.392749, 0.0, 2.434077], [3.349749, 1.4955, 2.434077], [1.314823, 0.0, 3.135894], [7.357823, 1.4955, 3.135894], [5.067172, 0.0, 4.138489], [-0.975828, 1.4955, 4.138489], [8.865009, 0.0, 4.957274], [2.822009, 1.4955, 4.957274], [7.543933, 0.0, 1.748971], [1.500933, 1.4955, 1.748971], [3.163638, 0.0, 3.821], [9.206638, 1.4955, 3.821], [10.715682, 0.0, 1.141844], [4.672682, 1.4955, 1.141844], [-0.008111, 0.0, 4.428127], [6.034889, 1.4955, 4.428127]]}, "structure_after_relaxing_A": {"symbols": ["O", "O", "O", "O", "O", "O", "O", "O", "O", "O", "O", "O", "Al", "Al", "Al", "Ga", "Ga", "Ga", "Ga", "Ga"], "cell": [[12.086, 0.0, 0.0], [0.0, 2.991, 0.0], [-1.407807, 0.0, 5.5634]], "positions": [[1.835889, -0.0, 0.670861], [7.821627, 1.4955, 0.634397], [5.668664, 0.0, 1.426288], [11.758487, 1.4955, 1.457143], [9.334858, -0.0, 2.393443], [3.313077, 1.4955, 2.437972], [1.347938, 0.0, 3.127194], [7.315649, 1.4955, 3.090827], [4.972767, -0.0, 4.112704], [-0.989107, 1.4955, 4.137924], [8.827507, -0.0, 4.968665], [2.811166, 1.4955, 4.903993], [7.50264, 0.0, 1.741779], [1.508095, 1.4955, 1.780607], [3.153061, 0.0, 3.79119], [9.191885, 1.4955, 3.804368], [10.735992, 0.0, 1.164483], [4.650844, 1.4955, 1.124134], [0.026478, 0.0, 4.449962], [5.99441, 1.4955, 4.41607]]}}], "superlattice": {"thicknesses_A": {"β-Al₀.₅In₀.₂₅Ga₁.₂₅O₃": 14.4, "β-Al₀.₇₅Ga₁.₂₅O₃": 13.9}, "atoms_held": [1, 4, 7, 10, 13, 16, 19, 21, 23, 25, 26, 28, 31, 34, 37, 39, 41, 44, 46, 48, 51, 53, 54, 56, 58, 60, 63, 66, 69, 72, 75, 78, 80, 82, 85, 88, 91, 93, 95, 98], "structure_before_relaxing_A": {"symbols": ["O", "O", "O", "O", "O", "O", "O", "O", "O", "O", "O", "O", "O", "O", "O", "O", "O", "O", "O", "O", "O", "O", "O", "O", "O", "O", "O", "O", "O", "O", "In", "In", "In", "Al", "Al", "Al", "Ga", "Ga", "Al", "Al", "Ga", "Ga", "Ga", "Ga", "Ga", "Ga", "Ga", "Ga", "Ga", "Ga", "O", "O", "O", "O", "O", "O", "O", "O", "O", "O", "O", "O", "O", "O", "O", "O", "O", "O", "O", "O", "O", "O", "O", "O", "O", "O", "O", "O", "O", "O", "Al", "Al", "Al", "Al", "Al", "Al", "Al", "Ga", "Ga", "Ga", "Ga", "Ga", "Ga", "Ga", "Ga", "Ga", "Ga", "Ga", "Ga", "Ga"], "cell": [[12.086, 0.0, 0.0], [0.0, 2.991, 0.0], [5.181418, 0.0, 28.264535]], "positions": [[1.851195, 0.0, 0.693112], [12.583169, 0.0, 6.435526], [11.229143, 0.0, 12.17794], [8.022305, 1.4955, 0.508864], [6.668279, 1.4955, 6.251278], [5.314253, 1.4955, 11.993692], [5.475033, 0.0, 1.358879], [4.121007, 0.0, 7.101293], [2.766981, 0.0, 12.843707], [11.755918, 1.4955, 1.478019], [10.401892, 1.4955, 7.220433], [9.047866, 1.4955, 12.962847], [9.553272, 0.0, 2.647789], [8.199246, 0.0, 8.390203], [6.84522, 0.0, 14.132617], [3.259855, 1.4955, 2.47072], [1.905829, 1.4955, 8.213134], [12.637803, 1.4955, 13.955548], [1.271803, 0.0, 3.166959], [12.003777, 0.0, 8.909373], [7.47247, 1.4955, 3.404367], [6.118444, 1.4955, 9.146781], [5.040207, 0.0, 4.207705], [3.686181, 0.0, 9.950119], [11.163431, 1.4955, 4.333462], [9.809405, 1.4955, 10.075876], [9.030132, 0.0, 5.126944], [7.676106, 0.0, 10.869358], [2.726092, 1.4955, 5.020083], [13.458066, 1.4955, 10.762497], [7.522173, 0.0, 1.8572], [6.168147, 0.0, 7.599614], [4.814121, 0.0, 13.342028], [1.452996, 1.4955, 1.82855], [12.18497, 1.4955, 7.570964], [10.830944, 1.4955, 13.313378], [3.135445, 0.0, 3.852268], [1.781419, 0.0, 9.594682], [9.348405, 1.4955, 4.020348], [7.994379, 1.4955, 9.762762], [10.743669, 0.0, 1.192936], [9.389643, 0.0, 6.93535], [8.035617, 0.0, 12.677764], [4.464026, 1.4955, 1.063135], [3.11, 1.4955, 6.805549], [13.841974, 1.4955, 12.547963], [12.164912, 0.0, 4.629044], [10.810886, 0.0, 10.371458], [6.038404, 1.4955, 4.563752], [4.684378, 1.4955, 10.306166], [9.832921, 0.0, 17.808596], [8.425114, 0.0, 23.371996], [3.732659, 1.4955, 17.772132], [14.410852, 1.4955, 23.335532], [13.665696, 0.0, 18.564023], [12.257889, 0.0, 24.127423], [7.669519, 1.4955, 18.594878], [6.261712, 1.4955, 24.158278], [5.24589, 0.0, 19.531178], [15.924083, 0.0, 25.094578], [11.310109, 1.4955, 19.575707], [9.902302, 1.4955, 25.139107], [10.752777, 0.0, 14.701529], [9.34497, 0.0, 20.264929], [7.937163, 0.0, 25.828329], [4.634488, 1.4955, 14.665162], [15.312681, 1.4955, 20.228562], [13.904874, 1.4955, 25.791962], [14.377606, 0.0, 15.687039], [12.969799, 0.0, 21.250439], [11.561992, 0.0, 26.813839], [8.415732, 1.4955, 15.712259], [7.007925, 1.4955, 21.275659], [5.600118, 1.4955, 26.839059], [6.146346, 0.0, 16.543], [4.738539, 0.0, 22.1064], [15.416732, 0.0, 27.6698], [12.216005, 1.4955, 16.478328], [10.808198, 1.4955, 22.041728], [9.400391, 1.4955, 27.605128], [15.499672, 0.0, 18.879514], [14.091865, 0.0, 24.442914], [9.505127, 1.4955, 18.918342], [8.09732, 1.4955, 24.481742], [12.5579, 0.0, 15.365525], [11.150093, 0.0, 20.928925], [9.742286, 0.0, 26.492325], [6.510724, 1.4955, 15.378703], [5.102917, 1.4955, 20.942103], [15.78111, 1.4955, 26.505503], [6.647024, 0.0, 18.302218], [5.239217, 0.0, 23.865618], [12.647876, 1.4955, 18.261869], [11.240069, 1.4955, 23.825269], [9.431317, 0.0, 16.024297], [8.02351, 0.0, 21.587697], [6.615703, 0.0, 27.151097], [3.313249, 1.4955, 15.990405], [13.991442, 1.4955, 21.553805], [12.583635, 1.4955, 27.117205]]}, "structure_after_relaxing_A": {"symbols": ["O", "O", "O", "O", "O", "O", "O", "O", "O", "O", "O", "O", "O", "O", "O", "O", "O", "O", "O", "O", "O", "O", "O", "O", "O", "O", "O", "O", "O", "O", "In", "In", "In", "Al", "Al", "Al", "Ga", "Ga", "Al", "Al", "Ga", "Ga", "Ga", "Ga", "Ga", "Ga", "Ga", "Ga", "Ga", "Ga", "O", "O", "O", "O", "O", "O", "O", "O", "O", "O", "O", "O", "O", "O", "O", "O", "O", "O", "O", "O", "O", "O", "O", "O", "O", "O", "O", "O", "O", "O", "Al", "Al", "Al", "Al", "Al", "Al", "Al", "Ga", "Ga", "Ga", "Ga", "Ga", "Ga", "Ga", "Ga", "Ga", "Ga", "Ga", "Ga", "Ga"], "cell": [[12.086, 0.0, 0.0], [0.0, 2.991, 0.0], [5.181418, 0.0, 28.264535]], "positions": [[1.86081, 0.0, 0.718543], [12.583169, 0.0, 6.435526], [11.254583, 0.0, 12.17742], [8.01641, 1.4955, 0.476713], [6.668279, 1.4955, 6.251278], [5.302853, 1.4955, 11.97044], [5.471792, 0.0, 1.427625], [4.121007, 0.0, 7.101293], [2.717996, 0.0, 12.793514], [11.768489, 1.4955, 1.47396], [10.401892, 1.4955, 7.220433], [9.077382, 1.4955, 12.969275], [9.550445, 0.0, 2.658241], [8.199246, 0.0, 8.390203], [6.803959, 0.0, 14.025732], [3.262253, 1.4955, 2.483464], [1.905829, 1.4955, 8.213134], [12.64376, 1.4955, 13.997544], [1.27162, 0.0, 3.173915], [12.003777, 0.0, 8.909373], [7.472231, 1.4955, 3.396368], [6.118444, 1.4955, 9.146781], [5.03595, 0.0, 4.23506], [3.686181, 0.0, 9.950119], [11.161047, 1.4955, 4.329037], [9.809405, 1.4955, 10.075876], [9.030132, 0.0, 5.126944], [7.68409, 0.0, 10.86025], [2.726092, 1.4955, 5.020083], [13.431494, 1.4955, 10.74938], [7.530177, 0.0, 1.829642], [6.168147, 0.0, 7.599614], [4.748263, 0.0, 13.290635], [1.463819, 1.4955, 1.850966], [12.18497, 1.4955, 7.570964], [10.8667, 1.4955, 13.31629], [3.143961, 0.0, 3.858729], [1.781419, 0.0, 9.594682], [9.336787, 1.4955, 4.024336], [7.994379, 1.4955, 9.762762], [10.75015, 0.0, 1.232785], [9.389643, 0.0, 6.93535], [8.063085, 0.0, 12.649783], [4.482728, 1.4955, 1.082788], [3.11, 1.4955, 6.805549], [13.792674, 1.4955, 12.541309], [12.164912, 0.0, 4.629044], [10.817884, 0.0, 10.366553], [6.038404, 1.4955, 4.563752], [4.678488, 1.4955, 10.289362], [9.854043, 0.0, 17.820847], [8.425114, 0.0, 23.371996], [3.716553, 1.4955, 17.783461], [14.410852, 1.4955, 23.335532], [13.665696, 0.0, 18.564023], [12.260266, 0.0, 24.142586], [7.669519, 1.4955, 18.594878], [6.257521, 1.4955, 24.144007], [5.24589, 0.0, 19.531178], [15.935958, 0.0, 25.110695], [11.310109, 1.4955, 19.575707], [9.895182, 1.4955, 25.127527], [10.723133, 0.0, 14.663692], [9.34497, 0.0, 20.264929], [7.918339, 0.0, 25.810954], [4.637858, 1.4955, 14.824008], [15.312681, 1.4955, 20.228562], [13.922694, 1.4955, 25.777964], [14.343051, 0.0, 15.636887], [12.969799, 0.0, 21.250439], [11.522914, 0.0, 26.821791], [8.467769, 1.4955, 15.747444], [7.007925, 1.4955, 21.275659], [5.632853, 1.4955, 26.853024], [6.194987, 0.0, 16.560036], [4.738539, 0.0, 22.1064], [15.479795, 0.0, 27.709441], [12.200798, 1.4955, 16.465912], [10.808198, 1.4955, 22.041728], [9.330797, 1.4955, 27.558738], [15.499672, 0.0, 18.879514], [14.112772, 0.0, 24.445377], [9.505127, 1.4955, 18.918342], [8.080402, 1.4955, 24.476984], [12.515463, 0.0, 15.330958], [11.150093, 0.0, 20.928925], [9.709923, 0.0, 26.460495], [6.587367, 1.4955, 15.415319], [5.102917, 1.4955, 20.942103], [15.805213, 1.4955, 26.54764], [6.655, 0.0, 18.317692], [5.239217, 0.0, 23.865618], [12.637304, 1.4955, 18.257316], [11.240069, 1.4955, 23.825269], [9.461672, 0.0, 16.035286], [8.02351, 0.0, 21.587697], [6.635308, 0.0, 27.189142], [3.24126, 1.4955, 16.033535], [13.991442, 1.4955, 21.553805], [12.565895, 1.4955, 27.04002]]}}, "run_times": ["r²SCAN relaxation of a strained layer in the DFT code, 2 runs (20 atoms): 31 s each on 16 vCPUs (AMD EPYC).", "r²SCAN bands and permittivity of a strained layer in the DFT code, 2 runs (20 atoms): 77 to 79 s each on 16 vCPUs (AMD EPYC).", "r²SCAN, HSE06, dielectric-dependent hybrid and spin–orbit levels of a strained layer in the DFT code, 2 runs (20 atoms): 76 to 105 s each on 16 vCPUs (AMD EPYC, Intel Xeon).", "r²SCAN relaxation of the superlattice (100 atoms): 117 s on 16 vCPUs (Intel Xeon)."]}